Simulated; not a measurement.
{"series": "O K edges: added H atoms in amorphous Ga–Zn oxide (Ga:Zn = 1:5)", "what_changes": "the site", "about": "These values are gathered from the members' own records, and the series may have further members that aren't given here. A pair of members is compared in the methods that have both. The methods disagree on it if two put it in opposite orders, each by more than any stated margin, and it's otherwise too close to tell if one is within that margin. Signs are counted likewise. A percentage is null where the mean size is within the margin. Agreement between methods doesn't show that they're right.", "quantities": [{"quantity": "the edge of a hydroxyl's O at charge +1, in eV", "methods_and_checks": ["Plane-wave PAW DFT in VASP 6.6.1, with the potentials In_d, Ga_d_GW, Zn, O and H, at 450 eV, in a periodic amorphous cell of about 72 metal atoms, made self-consistent at the one k-point (¼, ¼, ¼). Each run begins with a rough one in PBEsol, which in a charged cell gives a BRMIX warning, as it starts from neutral atoms. Every run is a single point at a structure that r²SCAN relaxed in our DFT code, in a cell that a learned potential had quenched. A defect's structure is a minimum from a search about one site. It needn't be the lowest there, nor its charge the stable one. The cell has one defect for about 100 O, and a uniform background cancels any charge. Its O are matched to the perfect film's by the least movement, which also names any vacant site, and a distance from the defect is from the nearest of that site and its H. The O K edge is the absorption of X-rays by one O's 1s electron, in the dipole approximation, as the mean of three polarisations. The cell is made self-consistent, without spin, with a whole 1s electron or half of one taken from that O and from the cell, in the meta-GGA r²SCAN or LAK. With that density held, the empty levels are found at four special k-points. A line's energy is its level, plus the cost in total energy of the whole hole in the same functional, plus one constant for each method, which puts crystalline ZnO's highest peak at 537.6 eV, the median of seven published spectra, which span 1.1 eV. Lines are Gaussians, 1 eV wide at half height, and there are no vibrations or excitations of a second electron. Everything is for 528 to 548 eV. The edge is where the cross-section first reaches 0.25 Mb, the mean energy is weighted by it, and a peak is a maximum that stands out by 3% of the highest. An initial-state shift is the depth of r²SCAN's 1s level with no hole, less the mean in the perfect cell. For that, the levels of the half of the atoms that lie furthest from the defect are aligned with the perfect cell's. The O is the hydroxyl's, or at a vacancy the one within 4 Å whose level the vacancy changes most, up or down. It's compared with the O at the same site of the perfect film. A film's spectrum would be the mean over all its O. The initial-state shifts aren't corrected for the charged defect's periodic images or background. In, Ga and Zn count as bonded to O within 2.65, 2.35 and 2.5 Å, and to H within 2.45, 2.2 and 2.25, and H to O within 1.3. At three sites in r²SCAN with a whole hole, a 3×3×3 mesh in place of the four k-points changed the cross-section by 1% on average, and moved the edge and peaks by at most 0.1 eV, though a faint peak can come or go. No larger cell was tried, and no second code has repeated a spectrum. Six measured peaks of crystalline β-Ga₂O₃, In₂O₃ and Mg(OH)₂ were compared with our nearest ones. On the scale that we had fixed beforehand, from the highest peaks of ZnO and MgO, r²SCAN's with a whole hole were 1.0 eV off on average, or 30% of the peaks' spacing, which misses our bar of 15%. That matched different peaks of MgO, so after seeing the spectra we set the scale here on ZnO alone. On it the miss is 0.5 eV (15%) with a whole hole in either functional, which is no fresh test. Half a hole does as well on the oxides, but gives no separate first peak in the hydroxide. The heights weren't checked, and we found no measured spectrum of a film like these or of a defect."], "members": [{"member": "cell 1, site 107, O 149 (Zn3)", "r²SCAN, whole hole": 533.58, "r²SCAN, half a hole": 533.76, "LAK, whole hole": 533.52}, {"note": "Its form leaves a lasting rearrangement of the film.", "r²SCAN, whole hole": 533.52, "r²SCAN, half a hole": 533.92, "LAK, whole hole": 533.3}, {"member": "cell 1, site 76, O 145 (Zn3)", "note": "Its form leaves a lasting rearrangement of the film.", "r²SCAN, whole hole": 533.85, "r²SCAN, half a hole": 533.87, "LAK, whole hole": 533.85}, {"member": "cell 1, site 86, O 82 (Zn3)", "r²SCAN, whole hole": 533.56, "r²SCAN, half a hole": 533.93}, {"member": "cell 2, site 108, O 100 (Zn3)", "r²SCAN, whole hole": 533.22, "r²SCAN, half a hole": 534.09, "LAK, whole hole": 532.9}, {"member": "cell 2, site 142, O 103 (Zn3)", "note": "Its form leaves a lasting rearrangement of the film.", "r²SCAN, whole hole": 533.34, "LAK, whole hole": 533.27}, {"member": "cell 2, site 72, O 123 (Zn3)", "r²SCAN, whole hole": 533.85, "r²SCAN, half a hole": 533.97, "LAK, whole hole": 533.86}, {"member": "cell 2, site 83, O 89 (GaZn)", "r²SCAN, whole hole": 533.88, "r²SCAN, half a hole": 533.99, "LAK, whole hole": 533.95}, {"note": "Its form leaves a lasting rearrangement of the film.", "r²SCAN, whole hole": 533.69, "r²SCAN, half a hole": 533.87, "LAK, whole hole": 533.45}, {"member": "cell 3, site 146, O 146 (Zn3)", "note": "Its form leaves a lasting rearrangement of the film.", "r²SCAN, whole hole": 533.79, "r²SCAN, half a hole": 534.05, "LAK, whole hole": 533.78}, {"member": "cell 3, site 84, O 92 (GaZn2)", "r²SCAN, whole hole": 533.86, "r²SCAN, half a hole": 534.42, "LAK, whole hole": 533.44}, {"member": "cell 3, site 90, O 90 (Zn3)", "note": "Its form leaves a lasting rearrangement of the film.", "r²SCAN, half a hole": 533.82, "LAK, whole hole": 533.82}, {"note": "Its form lies over another that a wider search found at its site."}, {"member": "cell 4, site 141, O 86 (Zn3)", "r²SCAN, whole hole": 533.68, "r²SCAN, half a hole": 533.74, "LAK, whole hole": 533.59}, {"member": "cell 4, site 143, O 134 (Zn3)", "r²SCAN, whole hole": 533.8, "LAK, whole hole": 533.71}, {"member": "cell 4, site 96, O 128 (Zn3)", "r²SCAN, whole hole": 533.78, "r²SCAN, half a hole": 533.98, "LAK, whole hole": 533.74}, {"r²SCAN, whole hole": 533.99, "r²SCAN, half a hole": 534.1, "LAK, whole hole": 534.07}, {"member": "cell 5, site 117, O 141 (Zn3)", "r²SCAN, whole hole": 533.41, "r²SCAN, half a hole": 533.62, "LAK, whole hole": 533.44}, {"member": "cell 5, site 128, O 87 (Zn3)", "r²SCAN, whole hole": 533.97, "r²SCAN, half a hole": 534.2, "LAK, whole hole": 533.89}, {"r²SCAN, whole hole": 533.63, "LAK, whole hole": 533.53}, {"member": "cell 6, site 100, O 85 (GaZn)", "note": "Its form leaves a lasting rearrangement of the film.", "r²SCAN, whole hole": 533.82, "r²SCAN, half a hole": 533.98, "LAK, whole hole": 533.85}, {"note": "Its form leaves a lasting rearrangement of the film."}, {"member": "cell 6, site 72, O 145 (Zn2)", "note": "Its form lies over another that a wider search found at its site.", "r²SCAN, whole hole": 533.29, "r²SCAN, half a hole": 533.32, "LAK, whole hole": 533.27}, {"member": "cell 6, site 91, O 91 (Zn2)", "note": "Its form leaves a lasting rearrangement of the film.", "r²SCAN, whole hole": 533.34, "r²SCAN, half a hole": 533.21, "LAK, whole hole": 533.4}, {"r²SCAN, whole hole": 533.33, "LAK, whole hole": 533.36}, {"member": "cell 7, site 131, O 143 (Zn3)", "note": "Its form leaves a lasting rearrangement of the film.", "r²SCAN, half a hole": 533.35, "LAK, whole hole": 533.42}]}, {"quantity": "the mean energy of a hydroxyl's O at charge +1, in eV", "methods_and_checks": ["Plane-wave PAW DFT in VASP 6.6.1, with the potentials In_d, Ga_d_GW, Zn, O and H, at 450 eV, in a periodic amorphous cell of about 72 metal atoms, made self-consistent at the one k-point (¼, ¼, ¼). Each run begins with a rough one in PBEsol, which in a charged cell gives a BRMIX warning, as it starts from neutral atoms. Every run is a single point at a structure that r²SCAN relaxed in our DFT code, in a cell that a learned potential had quenched. A defect's structure is a minimum from a search about one site. It needn't be the lowest there, nor its charge the stable one. The cell has one defect for about 100 O, and a uniform background cancels any charge. Its O are matched to the perfect film's by the least movement, which also names any vacant site, and a distance from the defect is from the nearest of that site and its H. The O K edge is the absorption of X-rays by one O's 1s electron, in the dipole approximation, as the mean of three polarisations. The cell is made self-consistent, without spin, with a whole 1s electron or half of one taken from that O and from the cell, in the meta-GGA r²SCAN or LAK. With that density held, the empty levels are found at four special k-points. A line's energy is its level, plus the cost in total energy of the whole hole in the same functional, plus one constant for each method, which puts crystalline ZnO's highest peak at 537.6 eV, the median of seven published spectra, which span 1.1 eV. Lines are Gaussians, 1 eV wide at half height, and there are no vibrations or excitations of a second electron. Everything is for 528 to 548 eV. The edge is where the cross-section first reaches 0.25 Mb, the mean energy is weighted by it, and a peak is a maximum that stands out by 3% of the highest. An initial-state shift is the depth of r²SCAN's 1s level with no hole, less the mean in the perfect cell. For that, the levels of the half of the atoms that lie furthest from the defect are aligned with the perfect cell's. The O is the hydroxyl's, or at a vacancy the one within 4 Å whose level the vacancy changes most, up or down. It's compared with the O at the same site of the perfect film. A film's spectrum would be the mean over all its O. The initial-state shifts aren't corrected for the charged defect's periodic images or background. In, Ga and Zn count as bonded to O within 2.65, 2.35 and 2.5 Å, and to H within 2.45, 2.2 and 2.25, and H to O within 1.3. At three sites in r²SCAN with a whole hole, a 3×3×3 mesh in place of the four k-points changed the cross-section by 1% on average, and moved the edge and peaks by at most 0.1 eV, though a faint peak can come or go. No larger cell was tried, and no second code has repeated a spectrum. Six measured peaks of crystalline β-Ga₂O₃, In₂O₃ and Mg(OH)₂ were compared with our nearest ones. On the scale that we had fixed beforehand, from the highest peaks of ZnO and MgO, r²SCAN's with a whole hole were 1.0 eV off on average, or 30% of the peaks' spacing, which misses our bar of 15%. That matched different peaks of MgO, so after seeing the spectra we set the scale here on ZnO alone. On it the miss is 0.5 eV (15%) with a whole hole in either functional, which is no fresh test. Half a hole does as well on the oxides, but gives no separate first peak in the hydroxide. The heights weren't checked, and we found no measured spectrum of a film like these or of a defect."], "members": [{"member": "cell 1, site 107, O 149 (Zn3)", "r²SCAN, whole hole": 539.5, "r²SCAN, half a hole": 540.21, "LAK, whole hole": 539.43}, {"note": "Its form leaves a lasting rearrangement of the film.", "r²SCAN, whole hole": 539.21, "r²SCAN, half a hole": 539.85, "LAK, whole hole": 539.12}, {"member": "cell 1, site 76, O 145 (Zn3)", "note": "Its form leaves a lasting rearrangement of the film.", "r²SCAN, whole hole": 539.53, "r²SCAN, half a hole": 540.25, "LAK, whole hole": 539.51}, {"member": "cell 1, site 86, O 82 (Zn3)", "r²SCAN, half a hole": 540.0, "LAK, whole hole": 539.22}, {"member": "cell 2, site 108, O 100 (Zn3)", "r²SCAN, whole hole": 539.13, "r²SCAN, half a hole": 539.95, "LAK, whole hole": 539.02}, {"member": "cell 2, site 142, O 103 (Zn3)", "note": "Its form leaves a lasting rearrangement of the film.", "r²SCAN, whole hole": 539.41, "r²SCAN, half a hole": 540.07, "LAK, whole hole": 539.34}, {"member": "cell 2, site 72, O 123 (Zn3)", "r²SCAN, whole hole": 539.65, "r²SCAN, half a hole": 540.36, "LAK, whole hole": 539.64}, {"member": "cell 2, site 83, O 89 (GaZn)", "r²SCAN, whole hole": 539.51, "r²SCAN, half a hole": 540.29, "LAK, whole hole": 539.5}, {"note": "Its form leaves a lasting rearrangement of the film.", "r²SCAN, whole hole": 539.58, "r²SCAN, half a hole": 540.35, "LAK, whole hole": 539.46}, {"member": "cell 3, site 146, O 146 (Zn3)", "note": "Its form leaves a lasting rearrangement of the film.", "r²SCAN, whole hole": 539.35, "r²SCAN, half a hole": 540.09, "LAK, whole hole": 539.3}, {"member": "cell 3, site 84, O 92 (GaZn2)", "r²SCAN, whole hole": 539.4, "r²SCAN, half a hole": 540.23, "LAK, whole hole": 539.35}, {"member": "cell 3, site 90, O 90 (Zn3)", "note": "Its form leaves a lasting rearrangement of the film.", "r²SCAN, whole hole": 540.04, "r²SCAN, half a hole": 540.68, "LAK, whole hole": 540.04}, {"note": "Its form lies over another that a wider search found at its site."}, {"member": "cell 4, site 141, O 86 (Zn3)", "r²SCAN, whole hole": 539.86, "r²SCAN, half a hole": 540.56, "LAK, whole hole": 539.83}, {"member": "cell 4, site 143, O 134 (Zn3)", "r²SCAN, whole hole": 539.48, "r²SCAN, half a hole": 540.17, "LAK, whole hole": 539.43}, {"member": "cell 4, site 96, O 128 (Zn3)", "r²SCAN, whole hole": 539.45, "r²SCAN, half a hole": 540.17, "LAK, whole hole": 539.41}, {"r²SCAN, whole hole": 539.59, "r²SCAN, half a hole": 540.29, "LAK, whole hole": 539.62}, {"member": "cell 5, site 117, O 141 (Zn3)", "r²SCAN, whole hole": 539.38, "r²SCAN, half a hole": 540.13, "LAK, whole hole": 539.38}, {"member": "cell 5, site 128, O 87 (Zn3)", "r²SCAN, whole hole": 539.47, "r²SCAN, half a hole": 540.29, "LAK, whole hole": 539.42}, {"r²SCAN, whole hole": 539.77, "r²SCAN, half a hole": 540.43, "LAK, whole hole": 539.74}, {"member": "cell 6, site 100, O 85 (GaZn)", "note": "Its form leaves a lasting rearrangement of the film.", "r²SCAN, whole hole": 539.75, "r²SCAN, half a hole": 540.5, "LAK, whole hole": 539.77}, {"note": "Its form leaves a lasting rearrangement of the film."}, {"member": "cell 6, site 72, O 145 (Zn2)", "note": "Its form lies over another that a wider search found at its site.", "r²SCAN, whole hole": 539.26, "r²SCAN, half a hole": 539.89, "LAK, whole hole": 539.21}, {"member": "cell 6, site 91, O 91 (Zn2)", "note": "Its form leaves a lasting rearrangement of the film.", "r²SCAN, whole hole": 539.5, "r²SCAN, half a hole": 540.13, "LAK, whole hole": 539.49}, {"r²SCAN, whole hole": 539.5, "r²SCAN, half a hole": 540.11, "LAK, whole hole": 539.48}, {"member": "cell 7, site 131, O 143 (Zn3)", "note": "Its form leaves a lasting rearrangement of the film.", "r²SCAN, half a hole": 540.51, "LAK, whole hole": 539.88}]}, {"quantity": "the change from the perfect film in the edge of a hydroxyl's O at charge +1, in eV", "methods_and_checks": ["Plane-wave PAW DFT in VASP 6.6.1, with the potentials In_d, Ga_d_GW, Zn, O and H, at 450 eV, in a periodic amorphous cell of about 72 metal atoms, made self-consistent at the one k-point (¼, ¼, ¼). Each run begins with a rough one in PBEsol, which in a charged cell gives a BRMIX warning, as it starts from neutral atoms. Every run is a single point at a structure that r²SCAN relaxed in our DFT code, in a cell that a learned potential had quenched. A defect's structure is a minimum from a search about one site. It needn't be the lowest there, nor its charge the stable one. The cell has one defect for about 100 O, and a uniform background cancels any charge. Its O are matched to the perfect film's by the least movement, which also names any vacant site, and a distance from the defect is from the nearest of that site and its H. The O K edge is the absorption of X-rays by one O's 1s electron, in the dipole approximation, as the mean of three polarisations. The cell is made self-consistent, without spin, with a whole 1s electron or half of one taken from that O and from the cell, in the meta-GGA r²SCAN or LAK. With that density held, the empty levels are found at four special k-points. A line's energy is its level, plus the cost in total energy of the whole hole in the same functional, plus one constant for each method, which puts crystalline ZnO's highest peak at 537.6 eV, the median of seven published spectra, which span 1.1 eV. Lines are Gaussians, 1 eV wide at half height, and there are no vibrations or excitations of a second electron. Everything is for 528 to 548 eV. The edge is where the cross-section first reaches 0.25 Mb, the mean energy is weighted by it, and a peak is a maximum that stands out by 3% of the highest. An initial-state shift is the depth of r²SCAN's 1s level with no hole, less the mean in the perfect cell. For that, the levels of the half of the atoms that lie furthest from the defect are aligned with the perfect cell's. The O is the hydroxyl's, or at a vacancy the one within 4 Å whose level the vacancy changes most, up or down. It's compared with the O at the same site of the perfect film. A film's spectrum would be the mean over all its O. The initial-state shifts aren't corrected for the charged defect's periodic images or background. In, Ga and Zn count as bonded to O within 2.65, 2.35 and 2.5 Å, and to H within 2.45, 2.2 and 2.25, and H to O within 1.3. At three sites in r²SCAN with a whole hole, a 3×3×3 mesh in place of the four k-points changed the cross-section by 1% on average, and moved the edge and peaks by at most 0.1 eV, though a faint peak can come or go. No larger cell was tried, and no second code has repeated a spectrum. Six measured peaks of crystalline β-Ga₂O₃, In₂O₃ and Mg(OH)₂ were compared with our nearest ones. On the scale that we had fixed beforehand, from the highest peaks of ZnO and MgO, r²SCAN's with a whole hole were 1.0 eV off on average, or 30% of the peaks' spacing, which misses our bar of 15%. That matched different peaks of MgO, so after seeing the spectra we set the scale here on ZnO alone. On it the miss is 0.5 eV (15%) with a whole hole in either functional, which is no fresh test. Half a hole does as well on the oxides, but gives no separate first peak in the hydroxide. The heights weren't checked, and we found no measured spectrum of a film like these or of a defect."], "members": [{"member": "cell 1, site 107, O 149 (Zn3)", "r²SCAN, whole hole": 1.7, "r²SCAN, half a hole": 2.11}, {"note": "Its form leaves a lasting rearrangement of the film.", "r²SCAN, whole hole": 1.89, "r²SCAN, half a hole": 2.4, "LAK, whole hole": 1.8}, {"member": "cell 1, site 76, O 145 (Zn3)", "note": "Its form leaves a lasting rearrangement of the film.", "r²SCAN, whole hole": 1.82, "r²SCAN, half a hole": 1.98, "LAK, whole hole": 1.92}, {"member": "cell 1, site 86, O 82 (Zn3)", "r²SCAN, half a hole": 1.98, "LAK, whole hole": 1.4}, {"member": "cell 2, site 108, O 100 (Zn3)", "r²SCAN, whole hole": 1.63, "r²SCAN, half a hole": 2.57, "LAK, whole hole": 1.4}, {"member": "cell 2, site 142, O 103 (Zn3)", "note": "Its form leaves a lasting rearrangement of the film.", "r²SCAN, whole hole": 1.72, "r²SCAN, half a hole": 2.28, "LAK, whole hole": 1.71}, {"member": "cell 2, site 72, O 123 (Zn3)", "r²SCAN, whole hole": 1.93, "r²SCAN, half a hole": 2.09, "LAK, whole hole": 2.04}, {"member": "cell 2, site 83, O 89 (GaZn)", "r²SCAN, whole hole": 1.8, "r²SCAN, half a hole": 1.96, "LAK, whole hole": 1.96}, {"note": "Its form leaves a lasting rearrangement of the film.", "r²SCAN, whole hole": 1.86, "LAK, whole hole": 1.87}, {"member": "cell 3, site 146, O 146 (Zn3)", "note": "Its form leaves a lasting rearrangement of the film.", "r²SCAN, whole hole": 1.21, "r²SCAN, half a hole": 1.62, "LAK, whole hole": 1.26}, {"member": "cell 3, site 84, O 92 (GaZn2)", "r²SCAN, whole hole": 1.89, "r²SCAN, half a hole": 2.47, "LAK, whole hole": 1.53}, {"member": "cell 3, site 90, O 90 (Zn3)", "note": "Its form leaves a lasting rearrangement of the film.", "r²SCAN, whole hole": 1.75, "r²SCAN, half a hole": 1.92, "LAK, whole hole": 1.94}, {"note": "Its form lies over another that a wider search found at its site."}, {"member": "cell 4, site 141, O 86 (Zn3)", "r²SCAN, whole hole": 1.87, "r²SCAN, half a hole": 2.12, "LAK, whole hole": 1.98}, {"member": "cell 4, site 143, O 134 (Zn3)", "r²SCAN, whole hole": 1.46, "r²SCAN, half a hole": 1.94, "LAK, whole hole": 1.39}, {"member": "cell 4, site 96, O 128 (Zn3)", "r²SCAN, whole hole": 1.73, "r²SCAN, half a hole": 2.02, "LAK, whole hole": 1.87}, {"r²SCAN, whole hole": 1.85, "r²SCAN, half a hole": 1.94, "LAK, whole hole": 1.93}, {"member": "cell 5, site 117, O 141 (Zn3)", "r²SCAN, whole hole": 1.52, "r²SCAN, half a hole": 1.88, "LAK, whole hole": 1.68}, {"member": "cell 5, site 128, O 87 (Zn3)", "r²SCAN, whole hole": 2.09, "r²SCAN, half a hole": 2.41, "LAK, whole hole": 2.23}, {"r²SCAN, whole hole": 2.12, "r²SCAN, half a hole": 2.37}, {"member": "cell 6, site 100, O 85 (GaZn)", "note": "Its form leaves a lasting rearrangement of the film.", "r²SCAN, whole hole": 1.84, "r²SCAN, half a hole": 2.04, "LAK, whole hole": 1.9}, {"note": "Its form leaves a lasting rearrangement of the film.", "r²SCAN, whole hole": 1.0}, {"member": "cell 6, site 72, O 145 (Zn2)", "note": "Its form lies over another that a wider search found at its site.", "r²SCAN, whole hole": 1.65, "r²SCAN, half a hole": 1.87, "LAK, whole hole": 1.75}, {"member": "cell 6, site 91, O 91 (Zn2)", "note": "Its form leaves a lasting rearrangement of the film.", "r²SCAN, whole hole": 1.68, "r²SCAN, half a hole": 1.73, "LAK, whole hole": 1.85}, {"r²SCAN, whole hole": 1.54, "r²SCAN, half a hole": 1.77, "LAK, whole hole": 1.64}, {"member": "cell 7, site 131, O 143 (Zn3)", "note": "Its form leaves a lasting rearrangement of the film.", "r²SCAN, whole hole": 1.7, "r²SCAN, half a hole": 1.75, "LAK, whole hole": 1.82}]}, {"quantity": "the change from the perfect film in the mean energy of a hydroxyl's O at charge +1, in eV", "methods_and_checks": ["Plane-wave PAW DFT in VASP 6.6.1, with the potentials In_d, Ga_d_GW, Zn, O and H, at 450 eV, in a periodic amorphous cell of about 72 metal atoms, made self-consistent at the one k-point (¼, ¼, ¼). Each run begins with a rough one in PBEsol, which in a charged cell gives a BRMIX warning, as it starts from neutral atoms. Every run is a single point at a structure that r²SCAN relaxed in our DFT code, in a cell that a learned potential had quenched. A defect's structure is a minimum from a search about one site. It needn't be the lowest there, nor its charge the stable one. The cell has one defect for about 100 O, and a uniform background cancels any charge. Its O are matched to the perfect film's by the least movement, which also names any vacant site, and a distance from the defect is from the nearest of that site and its H. The O K edge is the absorption of X-rays by one O's 1s electron, in the dipole approximation, as the mean of three polarisations. The cell is made self-consistent, without spin, with a whole 1s electron or half of one taken from that O and from the cell, in the meta-GGA r²SCAN or LAK. With that density held, the empty levels are found at four special k-points. A line's energy is its level, plus the cost in total energy of the whole hole in the same functional, plus one constant for each method, which puts crystalline ZnO's highest peak at 537.6 eV, the median of seven published spectra, which span 1.1 eV. Lines are Gaussians, 1 eV wide at half height, and there are no vibrations or excitations of a second electron. Everything is for 528 to 548 eV. The edge is where the cross-section first reaches 0.25 Mb, the mean energy is weighted by it, and a peak is a maximum that stands out by 3% of the highest. An initial-state shift is the depth of r²SCAN's 1s level with no hole, less the mean in the perfect cell. For that, the levels of the half of the atoms that lie furthest from the defect are aligned with the perfect cell's. The O is the hydroxyl's, or at a vacancy the one within 4 Å whose level the vacancy changes most, up or down. It's compared with the O at the same site of the perfect film. A film's spectrum would be the mean over all its O. The initial-state shifts aren't corrected for the charged defect's periodic images or background. In, Ga and Zn count as bonded to O within 2.65, 2.35 and 2.5 Å, and to H within 2.45, 2.2 and 2.25, and H to O within 1.3. At three sites in r²SCAN with a whole hole, a 3×3×3 mesh in place of the four k-points changed the cross-section by 1% on average, and moved the edge and peaks by at most 0.1 eV, though a faint peak can come or go. No larger cell was tried, and no second code has repeated a spectrum. Six measured peaks of crystalline β-Ga₂O₃, In₂O₃ and Mg(OH)₂ were compared with our nearest ones. On the scale that we had fixed beforehand, from the highest peaks of ZnO and MgO, r²SCAN's with a whole hole were 1.0 eV off on average, or 30% of the peaks' spacing, which misses our bar of 15%. That matched different peaks of MgO, so after seeing the spectra we set the scale here on ZnO alone. On it the miss is 0.5 eV (15%) with a whole hole in either functional, which is no fresh test. Half a hole does as well on the oxides, but gives no separate first peak in the hydroxide. The heights weren't checked, and we found no measured spectrum of a film like these or of a defect."], "members": [{"member": "cell 1, site 107, O 149 (Zn3)", "r²SCAN, whole hole": 0.87, "r²SCAN, half a hole": 1.27, "LAK, whole hole": 0.86}, {"note": "Its form leaves a lasting rearrangement of the film.", "r²SCAN, whole hole": 0.73, "r²SCAN, half a hole": 1.2, "LAK, whole hole": 0.71}, {"member": "cell 1, site 76, O 145 (Zn3)", "note": "Its form leaves a lasting rearrangement of the film.", "r²SCAN, whole hole": 0.91, "LAK, whole hole": 0.96}, {"member": "cell 1, site 86, O 82 (Zn3)", "r²SCAN, whole hole": 0.77, "r²SCAN, half a hole": 1.27, "LAK, whole hole": 0.78}, {"member": "cell 2, site 108, O 100 (Zn3)", "r²SCAN, whole hole": 0.61, "r²SCAN, half a hole": 1.21, "LAK, whole hole": 0.59}, {"member": "cell 2, site 142, O 103 (Zn3)", "note": "Its form leaves a lasting rearrangement of the film.", "r²SCAN, whole hole": 0.64, "LAK, whole hole": 0.62}, {"member": "cell 2, site 72, O 123 (Zn3)", "r²SCAN, whole hole": 1.22, "r²SCAN, half a hole": 1.72, "LAK, whole hole": 1.29}, {"member": "cell 2, site 83, O 89 (GaZn)", "r²SCAN, whole hole": 0.69, "r²SCAN, half a hole": 1.22, "LAK, whole hole": 0.75}, {"note": "Its form leaves a lasting rearrangement of the film.", "r²SCAN, whole hole": 0.65, "r²SCAN, half a hole": 1.16, "LAK, whole hole": 0.63}, {"member": "cell 3, site 146, O 146 (Zn3)", "note": "Its form leaves a lasting rearrangement of the film.", "r²SCAN, whole hole": 0.56, "r²SCAN, half a hole": 0.97, "LAK, whole hole": 0.56}, {"member": "cell 3, site 84, O 92 (GaZn2)", "r²SCAN, half a hole": 1.44}, {"member": "cell 3, site 90, O 90 (Zn3)", "note": "Its form leaves a lasting rearrangement of the film.", "r²SCAN, whole hole": 1.32, "r²SCAN, half a hole": 1.68, "LAK, whole hole": 1.36}, {"note": "Its form lies over another that a wider search found at its site.", "LAK, whole hole": 0.5}, {"member": "cell 4, site 141, O 86 (Zn3)", "r²SCAN, half a hole": 1.49, "LAK, whole hole": 1.11}, {"member": "cell 4, site 143, O 134 (Zn3)", "r²SCAN, whole hole": 1.01, "r²SCAN, half a hole": 1.35, "LAK, whole hole": 1.01}, {"member": "cell 4, site 96, O 128 (Zn3)", "r²SCAN, whole hole": 0.62, "r²SCAN, half a hole": 1.07, "LAK, whole hole": 0.68}, {"LAK, whole hole": 1.1}, {"member": "cell 5, site 117, O 141 (Zn3)", "r²SCAN, whole hole": 0.82, "r²SCAN, half a hole": 1.25, "LAK, whole hole": 0.87}, {"member": "cell 5, site 128, O 87 (Zn3)", "r²SCAN, whole hole": 0.63, "r²SCAN, half a hole": 1.18, "LAK, whole hole": 0.68}, {"r²SCAN, whole hole": 0.96, "r²SCAN, half a hole": 1.44, "LAK, whole hole": 1.03}, {"member": "cell 6, site 100, O 85 (GaZn)", "note": "Its form leaves a lasting rearrangement of the film.", "r²SCAN, whole hole": 1.36, "r²SCAN, half a hole": 1.87, "LAK, whole hole": 1.42}, {"note": "Its form leaves a lasting rearrangement of the film."}, {"member": "cell 6, site 72, O 145 (Zn2)", "note": "Its form lies over another that a wider search found at its site.", "r²SCAN, whole hole": 0.72, "r²SCAN, half a hole": 1.21, "LAK, whole hole": 0.78}, {"member": "cell 6, site 91, O 91 (Zn2)", "note": "Its form leaves a lasting rearrangement of the film.", "r²SCAN, whole hole": 0.88, "r²SCAN, half a hole": 1.27, "LAK, whole hole": 0.92}, {"r²SCAN, whole hole": 0.72, "r²SCAN, half a hole": 1.15}, {"member": "cell 7, site 131, O 143 (Zn3)", "note": "Its form leaves a lasting rearrangement of the film.", "r²SCAN, whole hole": 0.9, "r²SCAN, half a hole": 1.32, "LAK, whole hole": 0.94}]}]}